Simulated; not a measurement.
{"formula": "Ba2GdCl7", "space_group": "P2_1/c", "property": "surface energy and band edges", "of": {"face": "(1 0 2)", "termination": "2 Cl, with Cl at 0.14 Å beneath it as cut"}, "method": {"name": "r²SCAN+rVV10 on a slab, with HSE06 for the band edges that are marked so", "program": "dft", "known_error": "Magnets with a gap are untested, and on ten faces of other crystals ionisation energies were on average 0.8 eV too low in r²SCAN and 0.4 eV off in HSE06, and up to 1.7 and 1.1 too low."}, "notes": ["The slab was started in the crystal's magnetic order, and no other was tried at the face.", "The band edges are the crystal's own, and leave out the face's states in the gap.", "The moments are sizes, for each element's outermost atoms, however deep those lie. Each is within a sphere whose radius is about 0.4 of its atom's shortest bond, so a change in that bond at the face changes the value by that alone.", "The cut breaks 8.9 Ba–Cl (3.08 to 3.30 Å) and 1.5 Gd–Cl (2.80 Å) bonds per nm², besides 1.5 Ba–Cl (3.89 Å) contacts, for the two new faces together.", "The slab's atoms weren't shaken in DFT, so any distortion that orders the orbitals at the face may have been missed. In our tests with a U on six faces whose ions have a choice of orbitals, shaking lowered two surface energies, by 12 and 23%.", "The slab is bare and stoichiometric. A learned potential (PET-OMat, with Tb for Gd) chose its cut and starting positions, from which r²SCAN+rVV10 relaxed it, with its middle held. A reconstruction may have been missed.", "The remaining notes are on the crystal's structure and ground state.", "The gap of a halide in r²SCAN+rVV10 is typically 25 to 35% too narrow, by our tests.", "r²SCAN+rVV10 can choose the wrong magnetic order, or give one to a crystal that really has none."], "caution": "The crystal's structure or ground state is in some doubt; see the notes after the results.", "values": {"surface_energy_J_per_m2": 0.34, "ionisation_energy_eV": 7.68, "electron_affinity_eV": 3.82, "ionisation_energy_hse06_eV": 8.25, "electron_affinity_hse06_eV": 2.26, "gap_at_face_eV": 3.73, "filled_surface_states_above_valence_top_eV": 0.13, "tensile_surface_stress_averaged_over_directions_N_per_m": 0.5, "outer_atoms_move_out_from_slab_middle_A": {"Cl": {"least": -0.06, "greatest": 0.43}}, "moment_within_spheres_of_topmost_atoms_μB": {"Gd": 6.94}, "their_moment_within_spheres_in_the_crystal_μB": {"Gd": 6.96}}, "structure": {"cell": {"a": 6.763, "b": 15.57, "c": 10.53, "beta": 90.66}, "sites": [["Ba", "4e", 0.2361, 0.0616, 0.3248], ["Ba", "4e", 0.2369, 0.7209, 0.4486], ["Gd", "4e", 0.2825, 0.1266, 0.7839], ["Cl", "4e", 0.0087, 0.242, 0.305], ["Cl", "4e", 0.0104, 0.1044, 0.5843], ["Cl", "4e", 0.2077, 0.5433, 0.2873], ["Cl", "4e", 0.2171, 0.143, 0.0361], ["Cl", "4e", 0.3582, 0.57, 0.6221], ["Cl", "4e", 0.4954, 0.6036, 0.9297], ["Cl", "4e", 0.4963, 0.727, 0.2014]], "relaxed_in": "r²SCAN+rVV10", "starting_structure": "a measured one from the Crystallography Open Database", "slab": {"atoms": 200, "thickness_A": 20.7, "surface_cell": {"a": 15.57, "b": 17.24, "gamma": 90.0}}}, "ground_state": {"method": "r²SCAN+rVV10", "program": "dft", "energy_above_hull_meV_per_atom": 0, "magnetic_order": "ferromagnetic", "kind_of_order_is_decided_in_this_method": false}, "notes_on_the_results": {"notes": ["The remaining notes are on the crystal's structure and ground state.", "Learned potentials relaxed some other structures of this formula and put them higher, and DFT didn't calculate them, so one may still be lower.", "The magnetic order is undecided, since the lowest states are too close to rank with confidence."]}, "run_times": {"this_property": ["The learned potential PET-OMat, first guess at the structure, which DFT may not use (40 atoms): 14 s on 4 vCPUs (AMD EPYC).", "The learned potential PET-OMat, screening and relaxations of candidate slabs, 4 runs: from 84 s (at most 96 atoms, 1 face) to 6.8 min (at most 96 atoms, 10 faces) on 16 vCPUs (AMD EPYC), summing to 17 min.", "r²SCAN+rVV10 relaxation in a fixed cell, 7 runs (spin-polarised, cell with vacuum): from 45 s (40 atoms, 6 k-points, 9 steps) to 7.2 min (120 atoms, 2 k-points, 8 steps) on 16 vCPUs, summing to 24 min.", "r²SCAN+rVV10 relaxation in a fixed cell (200 atoms, 2 k-points, spin-polarised, cell with vacuum, 7 steps): 7.9 min on 32 vCPUs (Intel Xeon).", "r²SCAN+rVV10 single point, 15 runs (spin-polarised): from 14 s (40 atoms, 12 k-points) to 4.2 min (80 atoms, 6 k-points, cell with vacuum) on 16 vCPUs, summing to 17 min.", "r²SCAN+rVV10 single point (200 atoms, 4 k-points, spin-polarised, cell with vacuum): 7.4 min on 32 vCPUs (Intel Xeon).", "r²SCAN+rVV10 single point with band energies (200 atoms, 4 k-points, bands at 12 k-points, spin-polarised, cell with vacuum): 39 min on 32 vCPUs (Intel Xeon).", "r²SCAN+rVV10 single point with band energies, 5 runs (6 k-points, spin-polarised): from 18 s (40 atoms, bands at 1 k-point) to 6.6 min (80 atoms, bands at 17 k-points, cell with vacuum) on 16 vCPUs, summing to 14 min.", "HSE06 single point (40 atoms, 6 k-points, spin-polarised): 48 s on 32 vCPUs (Intel Xeon).", "HSE06 single point, 4 runs (spin-polarised, cell with vacuum): from 83 s (40 atoms, 4 k-points) to 16 min (120 atoms, 1 k-point) on 16 vCPUs, summing to 23 min.", "Together these used 55 vCPU-hours.", "These runs were for 4 cuts of its faces together."]}}